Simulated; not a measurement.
{"material": "amorphous SiO₂/largely crystalline HfO₂ with an oxide layer of P, at 10.9×10¹⁴ cations/cm²", "family": "thinner and thicker dipole layers between amorphous silica and largely crystalline hafnia", "design": {"dopant": "P", "codopant": null, "share": 50, "cations": 12}, "added_cations_1e14_per_cm2": {"P": 10.88}, "method": "Learned potentials made this structure. NEP89 quenched the two films, and PET-MAD relaxed them, and then, with every mass set to 25 u, melted the middle of the stack at 5000 K, held it at 3200 K for 4.5 ps, cooled it to 1400 K in 9 ps and then to 100 K, and relaxed it. r²SCAN at 500 eV (PAW, Γ point, dipole correction) then relaxed it for up to 12 steps, towards 0.12 eV/Å. Atoms tagged 0 stayed where the potentials put them, and those tagged 2 moved as one body. The undoped stacks' and crystalline oxides' values were calculated beforehand in the DFT code, with the same PAW files. A threshold shift is the vacuum step of a blank, which is the same stack with a layer of HfO₂, less this stack's. In trials with P alone, at eight cations a cell, no chain of bonds joined the silica to the hafnia in 3 of 16 cells. The shift of such a cell is that of two separate faces with the oxide between them, and not of a bonded gate stack. The blank's layer has as many cations as this one. What HSE06 adds to the blank is taken from a blank with eight. No cell was tested for whether bonds still join the silica to the hafnia.", "check_against_measurements": "At this dose the method failed its check. With La, Al and Y, mean shifts from the blank were 0.37 V off, where predicting no shift gives 0.29, though the three came out in the measured order. From the stack with no layer, which wasn't the check's zero, they were 0.20 V off. The measured values were interpolated or scaled from other doses, and the other elements and quantities are unchecked at this one. No measured shift was compared for P.", "limits": "There is no silicon channel, gate metal or fixed charge, and the layer was put at the interface by hand. The potentials have no explicit long-range electrostatics. PET-MAD's energies favour large dipoles more than r²SCAN's do, so it probably exaggerates differences between layers. The slab's free faces can set its gap. The melt's height is fixed by an assumed volume for each oxide, which the added thickness mostly repeats.", "note": "This is one small glass. Its step scatters from glass to glass by 0.6 to 1.2 V, depending on the layer, so only the mean of many is a prediction. A state's shares are as the DFT code divides it among the atoms, and another division would give other shares.", "zero_of_the_shifts": "The blank only adds HfO₂ to HfO₂, which should shift nothing, yet its vacuum step lies 0.41 ± 0.05 V from that of the stack with no layer, for an unknown cause. So the zero of these shifts is unsure by about that much, and those from the blank were mostly more negative than the measured ones.", "threshold_shift_of_all_cells_V": {"mean": -1.039, "standard_error": 0.156, "cells": 119, "mean_from_the_stack_with_no_layer": -0.634}, "r2SCAN": {"vacuum_step_hafnia_less_silica_eV": -0.303, "slab_gap_eV": 3.907, "highest_filled_state_shares": {"O": 0.94, "Si": 0.0, "Hf": 0.01, "P": 0.04}, "lowest_empty_state_shares": {"O": 0.45, "Si": 0.0, "Hf": 0.55, "P": 0.0}, "threshold_shift_V": -1.044, "largest_force_left_eV_per_angstrom": 1.527, "dopants": {"P": {"effective_coordination_number": 3.84, "oxygen_bond_angstrom": 1.536, "share_of_its_oxygens_on_Si": 0.19, "share_of_its_oxygens_on_Hf": 0.6}}, "Si_O_Si_bridges": 42, "oxygens_on_one_Si": 12, "O_O_bonds": 0}, "HSE06_on_that_structure": {"vacuum_step_hafnia_less_silica_eV": -0.37, "slab_gap_eV": 5.033}, "structure_from_the_learned_potentials": {"cell_angstrom": [10.5, 10.5, 32.0], "elements": "O Si Si Si O O O Si O O O O O O O Si O O Si Si O O Si O O Si O O Si O Si O Si O Si O O O Si O O O O O Si Si O O O Si O O O O Si O O Si O O O O O Si O Si O Si Si Si O O O O Hf O O O Hf Hf O Hf O Hf Hf O O Hf O O O O Hf O O O O Hf Hf O O O Hf O O Hf O O O O Hf O Hf Hf O O Hf Hf Hf O O O O O O O O O Hf O O Hf Hf Hf Hf O O O O Hf O O O O O O P O P P O P O P P O O O P P O O O O O O O P O O O O O O O O O O O P P O O O P O", "tags": "000101011001010100111011011100010111100000010000100101010111101011000101121212111112222212121112122222221121222112121211212212111121221211222111111111111111111111111111111111111111111111", "positions_angstrom": [[7.743, 0.365, 5.447], [9.655, 6.299, 8.066], [7.18, 1.645, 6.322], [9.768, 7.695, 10.638], [1.966, 5.513, 5.649], [2.826, 3.934, 9.61], [10.245, 7.582, 7.281], [2.016, 8.974, 10.171], [2.747, 9.553, 15.24], [6.762, 8.245, 5.253], [7.498, 1.3, 7.9], [9.543, 1.064, 10.444], [8.402, 5.485, 7.415], [6.864, 8.136, 13.892], [0.429, 5.288, 7.988], [8.554, 10.341, 10.777], [3.124, 0.401, 6.674], [3.268, 7.054, 7.412], [4.706, 7.442, 10.928], [4.216, 4.86, 12.52], [4.042, 2.201, 13.965], [9.973, 4.476, 5.696], [4.136, 1.294, 12.59], [5.404, 3.891, 11.84], [5.882, 6.712, 7.24], [2.446, 3.186, 10.971], [8.777, 7.453, 11.949], [7.13, 10.398, 10.017], [1.796, 0.036, 7.544], [5.55, 1.588, 6.123], [4.544, 6.226, 7.998], [0.915, 7.799, 10.546], [3.195, 3.532, 8.09], [9.295, 6.561, 9.6], [0.065, 0.523, 20.059], [0.309, 0.215, 18.437], [5.083, 3.028, 16.095], [1.057, 1.199, 8.438], [6.973, 10.341, 8.449], [4.412, 6.795, 5.113], [4.245, 4.676, 7.616], [9.366, 8.758, 5.261], [4.045, 2.17, 8.199], [3.386, 1.903, 11.337], [7.913, 9.271, 5.842], [8.308, 4.665, 6.018], [7.144, 5.593, 5.214], [2.264, 9.379, 8.589], [4.362, 6.384, 12.136], [2.872, 6.86, 5.834], [5.365, 10.351, 8.091], [4.784, 6.555, 9.57], [7.734, 9.245, 7.491], [6.153, 8.072, 11.381], [6.051, 6.814, 5.628], [1.433, 10.401, 10.748], [7.751, 3.126, 5.992], [7.449, 8.343, 12.386], [9.333, 9.127, 10.052], [5.592, 6.517, 18.051], [3.548, 10.359, 13.029], [1.903, 3.441, 7.078], [5.728, 1.4, 12.218], [0.908, 4.65, 6.555], [2.76, 4.266, 12.15], [5.966, 8.161, 15.237], [0.64, 10.018, 6.572], [0.274, 8.526, 6.081], [4.538, 0.976, 7.241], [0.622, 1.146, 10.053], [1.712, 7.989, 5.443], [8.05, 9.876, 12.258], [7.474, 3.001, 18.259], [2.265, 5.73, 25.065], [5.282, 2.323, 22.53], [10.238, 2.235, 24.859], [10.473, 7.065, 18.267], [2.266, 9.23, 25.068], [2.323, 0.07, 21.713], [10.282, 5.731, 22.753], [3.008, 6.755, 19.076], [3.033, 5.519, 23.027], [6.316, 7.607, 23.253], [3.732, 9.229, 26.466], [6.396, 0.486, 25.364], [7.511, 2.237, 25.066], [4.984, 5.735, 24.882], [6.396, 7.484, 25.364], [7.066, 5.569, 21.28], [5.027, 0.483, 26.838], [9.285, 4.97, 19.051], [7.842, 3.986, 26.882], [7.36, 1.454, 19.362], [6.12, 8.762, 20.96], [4.01, 3.969, 22.658], [7.509, 9.236, 25.069], [3.39, 9.176, 22.495], [3.732, 2.229, 26.466], [8.988, 2.234, 26.446], [10.281, 7.484, 26.813], [7.84, 0.487, 26.881], [10.237, 5.733, 24.859], [3.731, 5.729, 26.464], [4.983, 9.235, 24.882], [9.047, 7.231, 23.102], [10.218, 9.014, 22.761], [2.584, 7.479, 26.882], [9.545, 6.865, 20.628], [2.584, 3.979, 26.882], [5.027, 7.481, 26.839], [1.152, 0.479, 25.347], [7.56, 5.504, 16.817], [7.547, 7.62, 21.648], [1.152, 3.979, 25.344], [6.006, 0.565, 23.229], [2.583, 0.479, 26.887], [8.897, 4.021, 17.33], [8.988, 5.733, 26.446], [3.642, 6.639, 17.052], [1.296, 4.418, 23.233], [10.282, 3.981, 26.815], [3.348, 4.729, 16.839], [10.279, 0.484, 26.814], [5.027, 3.983, 26.84], [3.968, 2.074, 19.08], [4.984, 2.236, 24.883], [6.993, 3.0, 21.119], [5.756, 0.348, 18.51], [5.295, 9.246, 22.674], [1.143, 7.288, 23.119], [2.266, 2.228, 25.068], [2.577, 3.154, 20.403], [1.151, 7.48, 25.344], [8.988, 9.234, 26.446], [3.088, 2.842, 17.209], [7.511, 5.735, 25.067], [6.565, 3.95, 23.199], [5.607, 1.146, 20.694], [7.842, 7.484, 26.881], [6.396, 3.985, 25.365], [10.237, 9.234, 24.859], [4.062, 4.589, 19.89], [0.987, 0.146, 23.205], [8.925, 4.265, 22.278], [4.807, 7.083, 15.406], [1.827, 3.302, 18.641], [2.243, 9.851, 13.791], [3.898, 6.603, 21.484], [9.831, 0.811, 17.381], [0.216, 6.724, 16.572], [3.582, 10.251, 19.917], [5.011, 3.233, 14.646], [3.487, 8.512, 10.75], [6.459, 2.806, 12.324], [6.958, 6.726, 17.489], [2.006, 5.216, 20.962], [3.81, 8.801, 17.308], [8.542, 9.377, 21.936], [0.61, 1.58, 15.026], [4.655, 0.716, 19.506], [9.809, 7.603, 15.844], [1.711, 6.966, 16.473], [7.96, 7.115, 18.729], [9.973, 2.333, 17.403], [0.992, 2.552, 10.788], [7.005, 7.944, 16.532], [1.337, 0.664, 13.92], [7.432, 4.25, 21.929], [10.391, 5.21, 16.552], [1.179, 1.588, 20.584], [6.425, 3.04, 13.947], [0.568, 9.671, 20.85], [4.495, 4.611, 14.135], [8.418, 0.396, 17.68], [3.42, 1.748, 21.846], [7.772, 2.856, 11.736], [5.264, 9.675, 15.438], [10.063, 2.418, 14.455], [9.086, 1.072, 20.245], [9.383, 6.485, 19.169], [3.935, 9.877, 16.285], [1.721, 2.261, 15.812], [10.461, 0.403, 15.991], [3.742, 0.787, 16.716], [3.32, 5.882, 20.253], [1.59, 8.732, 13.153]]}, "structure_after_r2SCAN": {"cell_angstrom": [10.5, 10.5, 32.0], "elements": "O Si Si Si O O O Si O O O O O O O Si O O Si Si O O Si O O Si O O Si O Si O Si O Si O O O Si O O O O O Si Si O O O Si O O O O Si O O Si O O O O O Si O Si O Si Si Si O O O O Hf O O O Hf Hf O Hf O Hf Hf O O Hf O O O O Hf O O O O Hf Hf O O O Hf O O Hf O O O O Hf O Hf Hf O O Hf Hf Hf O O O O O O O O O Hf O O Hf Hf Hf Hf O O O O Hf O O O O O O P O P P O P O P P O O O P P O O O O O O O P O O O O O O O O O O O P P O O O P O", "tags": "000101011001010100111011011100010111100000010000100101010111101011000101121212111112222212121112122222221121222112121211212212111121221211222111111111111111111111111111111111111111111111", "positions_angstrom": [[7.743, 0.365, 5.447], [9.655, 6.299, 8.066], [7.18, 1.645, 6.322], [9.94, 7.705, 10.597], [1.966, 5.513, 5.649], [2.844, 3.945, 9.613], [10.245, 7.582, 7.281], [2.133, 9.04, 10.19], [3.715, 9.729, 15.399], [6.762, 8.245, 5.253], [7.498, 1.3, 7.9], [9.6, 1.074, 10.467], [8.402, 5.485, 7.415], [7.257, 7.919, 13.811], [0.429, 5.288, 7.988], [8.652, 10.304, 10.726], [3.124, 0.401, 6.674], [3.268, 7.054, 7.412], [4.785, 7.511, 10.91], [4.199, 5.034, 12.515], [4.529, 2.389, 13.862], [9.973, 4.476, 5.696], [4.524, 1.494, 12.495], [5.324, 4.172, 11.636], [5.882, 6.712, 7.24], [2.51, 3.23, 11.008], [9.003, 7.436, 11.908], [7.209, 10.352, 10.0], [1.796, 0.036, 7.544], [5.55, 1.588, 6.123], [4.544, 6.226, 7.998], [1.076, 7.83, 10.589], [3.195, 3.532, 8.09], [9.393, 6.572, 9.601], [1.542, 0.319, 20.66], [1.824, 0.07, 19.016], [5.84, 3.195, 15.832], [1.057, 1.199, 8.438], [6.973, 10.341, 8.449], [4.412, 6.795, 5.113], [4.245, 4.676, 7.616], [9.366, 8.758, 5.261], [4.045, 2.17, 8.199], [3.494, 1.981, 11.395], [7.913, 9.271, 5.842], [8.308, 4.665, 6.018], [7.144, 5.593, 5.214], [2.264, 9.379, 8.589], [4.276, 6.57, 12.147], [2.872, 6.86, 5.834], [5.365, 10.351, 8.091], [4.785, 6.579, 9.57], [7.734, 9.245, 7.491], [6.299, 7.998, 11.351], [6.051, 6.814, 5.628], [1.52, 10.446, 10.763], [7.751, 3.126, 5.992], [7.642, 8.264, 12.306], [9.478, 9.129, 9.989], [6.852, 6.407, 18.112], [4.142, 10.544, 13.078], [1.903, 3.441, 7.078], [6.027, 1.771, 11.882], [0.908, 4.65, 6.555], [2.774, 4.338, 12.181], [6.772, 7.926, 15.334], [0.64, 10.018, 6.572], [0.274, 8.526, 6.081], [4.538, 0.976, 7.241], [0.682, 1.171, 10.072], [1.712, 7.989, 5.443], [8.171, 9.823, 12.199], [8.81, 2.761, 18.46], [4.054, 5.377, 25.575], [6.992, 2.039, 22.936], [12.027, 1.882, 25.368], [11.715, 6.96, 18.254], [4.055, 8.877, 25.578], [3.983, -0.121, 22.172], [12.204, 5.29, 23.253], [4.342, 6.634, 19.624], [4.901, 5.243, 23.614], [8.071, 7.294, 23.755], [5.52, 8.876, 26.975], [8.185, 0.133, 25.873], [9.3, 1.884, 25.576], [6.772, 5.382, 25.391], [8.185, 7.131, 25.874], [8.749, 5.304, 21.87], [6.815, 0.13, 27.348], [10.411, 4.928, 19.0], [9.631, 3.633, 27.392], [8.862, 1.326, 19.721], [7.854, 8.535, 21.456], [5.906, 3.761, 23.115], [9.297, 8.883, 25.578], [5.15, 9.053, 22.913], [5.52, 1.876, 26.975], [10.777, 1.881, 26.956], [12.07, 7.132, 27.323], [9.629, 0.134, 27.391], [12.026, 5.38, 25.368], [5.519, 5.376, 26.973], [6.772, 8.882, 25.392], [10.968, 6.818, 23.263], [11.969, 8.693, 23.284], [4.372, 7.126, 27.391], [10.621, 6.972, 20.471], [4.372, 3.626, 27.391], [6.816, 7.128, 27.348], [2.941, 0.126, 25.856], [8.71, 5.203, 16.816], [9.29, 7.372, 22.098], [2.94, 3.626, 25.853], [7.717, 0.298, 23.666], [4.372, 0.126, 27.396], [10.156, 3.739, 17.329], [10.777, 5.38, 26.956], [4.786, 6.542, 17.519], [3.221, 4.005, 23.758], [12.071, 3.628, 27.324], [4.708, 4.626, 17.488], [12.068, 0.131, 27.324], [6.816, 3.63, 27.349], [5.441, 1.944, 19.442], [6.773, 1.883, 25.392], [8.679, 2.794, 21.507], [7.213, 0.241, 18.825], [7.048, 8.965, 23.198], [2.994, 6.886, 23.693], [4.055, 1.875, 25.577], [4.025, 2.929, 20.849], [2.94, 7.127, 25.853], [10.776, 8.881, 26.956], [4.423, 2.742, 17.624], [9.299, 5.382, 25.576], [8.424, 3.527, 23.689], [7.135, 1.017, 21.032], [9.63, 7.131, 27.39], [8.185, 3.632, 25.874], [12.026, 8.881, 25.368], [5.412, 4.431, 20.342], [2.765, -0.166, 23.733], [10.716, 3.985, 22.637], [5.652, 6.876, 15.709], [3.212, 3.039, 19.116], [2.985, 10.063, 14.065], [5.372, 6.377, 21.96], [11.295, 0.707, 18.059], [1.474, 6.539, 16.649], [5.095, 10.12, 20.276], [5.474, 3.488, 14.453], [3.647, 8.664, 10.702], [6.584, 3.267, 11.917], [8.155, 6.494, 17.381], [3.389, 5.011, 21.487], [4.677, 8.77, 17.51], [10.226, 9.117, 22.699], [1.719, 1.664, 15.698], [6.154, 0.591, 19.856], [11.176, 7.405, 15.784], [2.99, 6.653, 16.61], [9.223, 7.076, 18.413], [11.325, 2.222, 18.183], [1.072, 2.555, 10.829], [8.085, 7.604, 16.28], [2.139, 0.92, 14.37], [9.193, 3.971, 22.403], [11.588, 5.038, 16.639], [2.643, 1.41, 21.178], [6.763, 3.488, 13.515], [2.155, 9.467, 21.379], [4.692, 4.791, 14.079], [9.913, 0.155, 18.218], [5.025, 1.599, 22.27], [7.742, 3.536, 11.106], [6.204, 9.473, 15.619], [10.945, 2.491, 15.603], [10.529, 0.796, 20.762], [10.526, 6.436, 19.087], [4.93, 9.812, 16.478], [2.907, 2.406, 16.235], [11.905, 0.4, 16.622], [4.976, 0.73, 16.933], [4.676, 5.706, 20.763], [2.225, 8.996, 13.49]]}, "run_times": ["melt and quench of 2 cells with the learned potential PET-MAD, 64 runs (186 atoms): 3,452 to 8,199 s each on 4 vCPUs (AMD EPYC, Intel Xeon).", "r²SCAN relaxation, 126 runs (186 atoms): 158 to 898 s each on 16 vCPUs (AMD EPYC, Intel Xeon).", "HSE06 single point, 4 runs (186 atoms): 742 to 1,096 s each on 16 vCPUs (AMD EPYC)."]}